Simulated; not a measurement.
{"formula": "LaCuSiN", "space_group": "P4/nmm", "property": "optical response and colour of a metal", "method": {"name": "r²SCAN", "program": "dft", "known_error": "In our tests on 21 metals, its reflectance near 633 nm missed the measured one by 4 percentage points in the median, but by 19 to 28 in copper, TiN and AuAl₂, and in an earlier test by 38 in VN."}, "notes": ["The spectrum is that of independent particles, without local fields or spin–orbit coupling. The free electrons' damping isn't calculated, but taken as 0.1 eV. The transitions between bands are smeared by 0.1 eV, and their lifetimes, which would smooth peaks and dips, are left out.", "A reflectance is a flat surface's at normal incidence, and the colour is that of its mirror reflection in daylight. They and ε are means over polarisations. The film is free-standing and has that mean ε, and the sunlight is AM1.5G. The sphere is far smaller than the wavelength, and a value for a range is a mean over photon energy. The dip is the lowest clear local minimum from 390 to 750 nm, and its place is only rough.", "r²SCAN puts the filled d bands of Cu too high, so any transitions from them begin too low, in a true metal by some tenths of an eV. r²SCAN misplaces the f levels of La, so the transitions from or to them are unreliable.", "The lowest plasmon is taken as the first energy at which ε₁ rises through zero with an ε₂ under 2, or under 5 if that zero is sharp. The strongest peak of energy loss can lie far higher. Over 8 eV ε₁ often grazes zero, so the plasmon can be many eV wide, and another zero could have counted. Its energy hasn't been tested against measurement."], "values": {"unscreened_plasma_energy_of_free_electrons_eV": 4.38, "least_unscreened_plasma_energy_over_polarisations_eV": 2.35, "polarisation_of_plasmon_and_onset": "across c", "lowest_plasmon_eV": 13.54, "interband_onset_eV": null, "reflectance_percent": {"450 nm": 30, "550 nm": 35, "633 nm": 42, "650 nm": 42}, "permittivity_at_633_nm": {"ε1": 4.6, "ε2": 8.6}, "dip_in_reflectance": {"wavelength_nm": 500, "reflectance_percent": 28}, "interband_ε2": {"0.5 eV": 11, "0.75 eV": 13, "1 eV": 8.2, "1.25 eV": 5.2, "1.5 eV": 5.3, "2 eV": 8.2, "3 eV": 9.3, "5 eV": 7.1}, "colour_CIELAB": {"L*": 65, "a*": 8, "b*": 7, "C*": 11}, "sunlight_absorbed_by_an_opaque_piece_percent": 54, "daylight_through_a_10_nm_film_percent": 46, "width_of_hyperbolic_range_eV": 0.48, "absorption_of_a_small_sphere_in_water_um2_per_um3": {"400 to 700 nm": 17, "700 to 1350 nm": 11}, "mean_interband_ε2_from_800_to_2500_nm": 8.8}, "structure": {"origin_choice": 2, "cell": {"a": 3.878, "c": 8.399}, "sites": [["La", "2c", 0.25, 0.25, 0.3397], ["Cu", "2a", 0.75, 0.25, 0], ["Si", "2c", 0.25, 0.25, 0.8423], ["N", "2c", 0.25, 0.25, 0.6325]], "relaxed_in": "r²SCAN", "starting_structure": "a calculated one from the Alexandria database"}, "ground_state": {"method": "r²SCAN", "program": "dft", "energy_above_hull_meV_per_atom": 1, "magnetic_order": "none"}, "notes_on_the_results": {"notes": ["The free electrons' plasma energy is 4.38 eV (5.1 across c and 2.3 along c). The plasmon is given for light polarised across c, where the crystal conducts best. That polarisation's ε₁ first rises through zero at 1.70 eV, but with an ε₂ of 6.2 that is too damped to count as a plasmon. The lowest zero that is sharp, or has little loss, is the plasmon at 13.54 eV.", "Up to 8 eV, the mean ε₂ of the transitions between bands has local peaks of 13 at 0.8 eV and 9.3 at 3.0 eV. For light polarised across c, the ε₂ of the transitions between bands is already over 1 at 0.3 eV, the lowest energy that is looked at, so no onset is given. A clear window, in which it stays under 1 just above the plasmon, is looked for only where the plasmon lies under 5 eV.", "At 633 nm, by axis, ε is −1.4 + 7.4i across c and 17 + 11i along c.", "Between 0.5 and 5 eV, a small sphere of it in water absorbs with its most prominent peak at 2.24 eV, where its cross-section for each volume is 25 μm² per μm³ and ε is −0.12 + 4.6i for the polarisation that absorbs most. By 5 eV that cross-section has risen further, to 48. The sphere's plasmon needs ε₁ near −3.5 and a small ε₂.", "From 0.91 eV to 1.39 eV the crystal is hyperbolic: ε₁ is negative for one polarisation and positive for another, and in both larger in size than ε₂. The loss matters least at 1.04 eV, where ε is −20 + 11i across c and 8.1 + 4.2i along c. Its lower end is set by the positive ε₁, and just beyond it ε is 5.2 + 5.5i along c. Its upper end is set by the negative ε₁, and just beyond it ε is −6.5 + 6.6i across c."]}, "run_times": {"this_property": ["r²SCAN single point with independent-particle optics (8 atoms, 486 k-points, 63 empty bands, k·p interpolation between the k-points): 8.8 min on 4 vCPUs (AMD EPYC)."]}}